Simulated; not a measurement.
{"material": "AlN with Li on 4.17% of the cation sites and P on 4.17% of the cation sites, stress-free", "series": ["AlN with 2 Li on cation sites and 2 X on cation sites, in a cell of 48 formula units, stress-free: the element X changes", "AlN with n Li on cation sites and n P on cation sites, in a cell of 48 formula units, stress-free: the number n changes"], "method": "Plane-wave PAW DFT in our DFT code, with static nuclei, in a neutral periodic cell of 48 formula units, Al44Li2P2N48. Structures were searched with the learned potential PET-MAD, which also proposed the steps, and relaxed on r²SCAN+rVV10's forces at the k-point (¼, ¼, ¼). Values in r²SCAN, PBEsol and LDA are each relaxed again in that functional, on its own lattice, and HSE06's are single points on the r²SCAN+rVV10 structures. Energies, gaps and charges are taken on four k-points that include Γ, after a search for lower electronic states, which also tries spin in the main method, and in the others if the gap is narrow. A gap is between the last filled and the first empty level there, a defect's included. The smooth cutoff is centred at 570 eV, or 510 eV in HSE06. The cell's size and c/a are free, and it keeps its hexagonal or cubic shape. The cations are in one fixed quasi-random arrangement. Coordinations are Hoppe's effective ones, with their weighted bond lengths. The layered structure is the wurtzite's own cell, relaxed with each column's mean buckling held at zero, so it needn't be a minimum. Rock salt and zinc blende have a quasi-random arrangement of their own. Two cells' levels are lined up by the mean electrostatic potential at their N atoms. There is no vibrational, surface or interface energy.", "known_errors": ["The checks against measurements give mean differences, for r²SCAN+rVV10 unless another method is named. Our marks were set beforehand. A value's is in brackets, and changes between compositions or stresses have to be within 50% of their size, with 80% going the right way.", "The lattice constant a, against AlScN and GaScN films: 0.8% off on 13 values (mark 1%); the changes are 31% off; 9 of 9 go the right way. This met our marks.", "The ratio c/a, against AlScN, AlBN, GaScN and ZnMgO films: 0.9% off on 20 values (mark 1.5%); the changes are 33% off; 12 of 12 go the right way. This met our marks.", "The HSE06 gap, against AlScN, AlBN, AlYN and ZnMgO films: 12% off on 13 values (mark 10%); the changes are 39% off; 7 of 8 go the right way. This missed our marks.", "The dopant's share past which rock salt is lower than wurtzite, against where it first appears in films: 33% off on 4 values (mark 25%). This missed our marks. It's 49% against 35 to 40% in AlScN, 37% against 58% in ZnMgO, and 19% against 30% in AlCrN.", "Other dopants weren't checked, nor the effects of vacancies or strain.", "VASP's r²SCAN+rVV10 differs by 1% on 7 energies (of 339 meV per formula unit on average).", "In undoped crystals, on 33 energies (of 350 meV per formula unit on average), the differences from the RPA are 3% for r²SCAN+rVV10, 5% for r²SCAN, 9% for PBEsol, 6% for LDA and 4% for HSE06.", "A doped cell's stress-free phases are searched twice, the second time harder. So a lower form may remain.", "Another quasi-random arrangement of the dopants changed 36 energies between phases by 5% on average, and 27 meV per formula unit at most."], "energy_over_the_wurtzite_phase_meV_per_formula_unit": {"layered hexagonal (held flat)": {"r²SCAN+rVV10": 220.9, "r²SCAN": 231.0, "PBEsol": 184.7, "LDA": 180.3, "HSE06": 219.1, "methods_agree_on_the_sign": "yes"}, "rock salt": {"r²SCAN+rVV10": 325.9, "r²SCAN": 366.8, "PBEsol": 228.1, "LDA": 212.7, "HSE06": 317.5, "methods_agree_on_the_sign": "yes"}, "zinc blende": {"r²SCAN+rVV10": 76.7, "r²SCAN": 77.1, "PBEsol": 71.1, "LDA": 72.5, "HSE06": 81.1, "methods_agree_on_the_sign": "yes"}}, "lowest_of_these": {"r²SCAN+rVV10": "wurtzite", "r²SCAN": "wurtzite", "PBEsol": "wurtzite", "LDA": "wurtzite", "HSE06": "wurtzite"}, "changes": {"from": "AlN, stress-free", "the layered hexagonal (held flat) phase's energy over the wurtzite phase's, in meV per formula unit": {"r²SCAN+rVV10": 3.5, "r²SCAN": 3.6, "PBEsol": 0.0, "LDA": -0.9, "HSE06": 3.2, "methods_agree_on_the_sign": "too close to tell"}, "the rock salt phase's energy over the wurtzite phase's, in meV per formula unit": {"r²SCAN+rVV10": 25.0, "r²SCAN": 24.6, "PBEsol": 19.4, "LDA": 18.7, "HSE06": 27.1, "methods_agree_on_the_sign": "yes"}, "the zinc blende phase's energy over the wurtzite phase's, in meV per formula unit": {"r²SCAN+rVV10": 28.8, "r²SCAN": 28.8, "PBEsol": 26.6, "LDA": 27.4, "HSE06": 28.8, "methods_agree_on_the_sign": "yes"}, "the wurtzite phase's gap, in eV": {"r²SCAN+rVV10": -1.12, "r²SCAN": -1.12, "PBEsol": -0.99, "LDA": -1.1, "HSE06": -1.07, "methods_agree_on_the_sign": "yes"}, "the wurtzite phase's last filled and first empty levels, in eV": {"HSE06": [0.85, -0.22]}}, "phases": {"wurtzite": {"search": "PET-MAD relaxed 51 starts, of which 51 kept this phase, and r²SCAN+rVV10 refined 2.", "r²SCAN+rVV10": {"a_A": 3.098, "c_A": 4.965, "c_over_a": 1.603, "mean_u": 0.3817, "least_and_most_buckling_of_a_column_A": [0.46, 0.72], "volume_per_cation_site_A3": 20.64, "by_element": {"Al": {"coordination": 3.9, "bond_A": 1.882, "bader_charge_e": 2.5}, "Li": {"coordination": 3.9, "bond_A": 2.022, "bader_charge_e": 0.87}, "P": {"coordination": 4.0, "bond_A": 1.685, "bader_charge_e": 3.48}, "N": {"coordination": 3.8, "bond_A": 1.87, "bader_charge_e": -2.47}}}, "r²SCAN": {"a_A": 3.102, "c_A": 4.972}, "PBEsol": {"a_A": 3.107, "c_A": 4.975}, "LDA": {"a_A": 3.083, "c_A": 4.935}, "gap_eV": {"r²SCAN+rVV10": 3.77, "r²SCAN": 3.78, "PBEsol": 3.12, "LDA": 3.32, "HSE06": 4.56}}, "layered hexagonal (held flat)": {"r²SCAN+rVV10": {"a_A": 3.282, "c_A": 4.13, "c_over_a": 1.258, "mean_u": 0.5, "least_and_most_buckling_of_a_column_A": [0.0, 0.0], "volume_per_cation_site_A3": 19.27, "by_element": {"Al": {"coordination": 4.6, "bond_A": 1.938, "bader_charge_e": 2.53}, "Li": {"coordination": 4.7, "bond_A": 2.045, "bader_charge_e": 0.87}, "P": {"coordination": 4.3, "bond_A": 1.747, "bader_charge_e": 3.33}, "N": {"coordination": 4.5, "bond_A": 1.928, "bader_charge_e": -2.49}}}, "r²SCAN": {"a_A": 3.286, "c_A": 4.136}, "PBEsol": {"a_A": 3.295, "c_A": 4.135}, "LDA": {"a_A": 3.269, "c_A": 4.097}, "gap_eV": {"r²SCAN+rVV10": 2.99, "r²SCAN": 3.01, "PBEsol": 2.39, "LDA": 2.49, "HSE06": 3.75}, "last_filled_and_first_empty_levels'_shifts_from_the_wurtzite_phase_eV": {"HSE06": [0.51, -0.3]}}, "rock salt": {"search": "PET-MAD relaxed 51 starts, of which 50 kept this phase, and r²SCAN+rVV10 refined 2.", "r²SCAN+rVV10": {"a_A": 4.031, "volume_per_cation_site_A3": 16.38, "by_element": {"Al": {"coordination": 5.8, "bond_A": 2.011, "bader_charge_e": 2.54}, "P": {"coordination": 5.8, "bond_A": 1.862, "bader_charge_e": 3.11}, "Li": {"coordination": 6.0, "bond_A": 2.107, "bader_charge_e": 0.88}, "N": {"coordination": 5.8, "bond_A": 2.006, "bader_charge_e": -2.5}}}, "r²SCAN": {"a_A": 4.036}, "PBEsol": {"a_A": 4.042}, "LDA": {"a_A": 4.008}, "gap_eV": {"r²SCAN+rVV10": 3.1, "r²SCAN": 3.11, "PBEsol": 2.5, "LDA": 2.58, "HSE06": 3.88}, "last_filled_and_first_empty_levels'_shifts_from_the_wurtzite_phase_eV": {"HSE06": [0.26, -0.43]}}, "zinc blende": {"search": "PET-MAD relaxed 51 starts, of which 51 kept this phase, and r²SCAN+rVV10 refined 2.", "r²SCAN+rVV10": {"a_A": 4.359, "volume_per_cation_site_A3": 20.71, "by_element": {"Al": {"coordination": 3.9, "bond_A": 1.884, "bader_charge_e": 2.49}, "P": {"coordination": 3.9, "bond_A": 1.682, "bader_charge_e": 3.48}, "Li": {"coordination": 3.8, "bond_A": 1.998, "bader_charge_e": 0.87}, "N": {"coordination": 3.8, "bond_A": 1.871, "bader_charge_e": -2.46}}}, "r²SCAN": {"a_A": 4.364}, "PBEsol": {"a_A": 4.37}, "LDA": {"a_A": 4.335}, "gap_eV": {"r²SCAN+rVV10": 1.48, "r²SCAN": 1.52, "PBEsol": 0.96, "LDA": 0.96, "HSE06": 2.15}, "last_filled_and_first_empty_levels'_shifts_from_the_wurtzite_phase_eV": {"HSE06": [1.28, -1.13]}}}, "r²SCAN+rVV10_structure_of_the_wurtzite_phase": {"cell_A": [[9.294, 0.0, 0.0], [0.0, 10.732, 0.0], [0.0, 0.0, 9.93]], "fractional_positions": {"Al": "0.0003 0.9999 0.0003; 0.1683 0.2499 0.9984; 0.9997 0.1669 0.2497; 0.1685 0.4152 0.2478; 0.0048 0.9997 0.5002; 0.1725 0.2447 0.5019; 0.0005 0.1667 0.7502; 0.1678 0.4145 0.7468; 0.0014 0.4990 0.9984; 0.1670 0.7503 0.9987; 0.0022 0.6640 0.2525; 0.1681 0.9176 0.2543; 0.9978 0.5013 0.5049; 0.1621 0.7522 0.5033; 0.9991 0.6661 0.7507; 0.1682 0.9183 0.7499; 0.3335 0.9996 0.9943; 0.5007 0.2525 0.9976; 0.3344 0.1655 0.2515; 0.4936 0.4178 0.2441; 0.4939 0.2448 0.5066; 0.3371 0.1641 0.7495; 0.3359 0.4986 0.9979; 0.5028 0.7479 0.9945; 0.3316 0.6625 0.2492; 0.5013 0.9212 0.2546; 0.4992 0.7532 0.5004; 0.3341 0.6676 0.7466; 0.4982 0.9184 0.7487; 0.6664 0.0006 0.9994; 0.8326 0.2495 0.9988; 0.6658 0.1683 0.2510; 0.8368 0.4166 0.2511; 0.6619 0.0004 0.5019; 0.8328 0.2483 0.5023; 0.6632 0.1679 0.7493; 0.8304 0.4171 0.7493; 0.6655 0.5010 0.9924; 0.8311 0.7499 0.9961; 0.8301 0.9216 0.2543; 0.6659 0.4983 0.5041; 0.8363 0.7547 0.5001; 0.6681 0.6654 0.7478; 0.8338 0.9185 0.7498", "Li": "0.3329 0.9999 0.5028; 0.5041 0.4149 0.7498", "P": "0.3312 0.5013 0.5032; 0.6666 0.6659 0.2527", "N": "0.9978 0.9983 0.1910; 0.1655 0.2508 0.1897; 0.0011 0.1697 0.4403; 0.1811 0.4275 0.4443; 0.9998 0.0007 0.6916; 0.1669 0.2499 0.6908; 0.0002 0.1669 0.9416; 0.1687 0.4182 0.9374; 0.0013 0.4996 0.1915; 0.1681 0.7480 0.1910; 0.9975 0.6644 0.4409; 0.1571 0.9084 0.4376; 0.0010 0.4990 0.6927; 0.1654 0.7489 0.6926; 0.9984 0.6667 0.9438; 0.1639 0.9148 0.9431; 0.3349 0.9971 0.1877; 0.5023 0.2525 0.1918; 0.3332 0.1775 0.4340; 0.4820 0.4300 0.4436; 0.3326 0.9980 0.7078; 0.4997 0.2424 0.6894; 0.3340 0.1681 0.9438; 0.5016 0.4189 0.9567; 0.3299 0.5013 0.1892; 0.5163 0.7380 0.1960; 0.3329 0.6513 0.4437; 0.5100 0.9085 0.4364; 0.3219 0.5065 0.6664; 0.5017 0.7481 0.6880; 0.3344 0.6658 0.9388; 0.5027 0.9129 0.9438; 0.6668 0.0013 0.1899; 0.8320 0.2527 0.1903; 0.6656 0.1693 0.4406; 0.8329 0.4162 0.4395; 0.6679 0.9989 0.6925; 0.8338 0.2502 0.6920; 0.6672 0.1662 0.9413; 0.8335 0.4176 0.9430; 0.6678 0.5175 0.1989; 0.8155 0.7413 0.1972; 0.6674 0.6652 0.4221; 0.8327 0.9192 0.4418; 0.6779 0.5074 0.6847; 0.8339 0.7516 0.6890; 0.6682 0.6669 0.9385; 0.8336 0.9154 0.9429"}}, "run_times": ["one phase's search with PET-MAD, and its r²SCAN+rVV10 relaxations in our DFT code, 6 runs (96 atoms): 80 to 183 s each on 8 vCPUs (AMD EPYC 9755, Intel Xeon, Intel Xeon 6975P-C).", "one route's r²SCAN+rVV10 relaxations and elastic bands in our DFT code, with starts and steps from PET-MAD (96 atoms): 836 s on 8 vCPUs (AMD EPYC 9755).", "r²SCAN+rVV10 single points in our DFT code, with a search for lower electronic states and Bader charges (96 atoms): 367 s on 8 vCPUs (AMD EPYC 9755).", "the phases, bands and saddle relaxed again in r²SCAN, in our DFT code, with steps from PET-MAD (96 atoms): 371 s on 8 vCPUs (AMD EPYC 9755).", "r²SCAN single points in our DFT code, with a search for lower electronic states (96 atoms): 87 s on 8 vCPUs (AMD EPYC 9755).", "the phases, bands and saddle relaxed again in PBEsol, in our DFT code, with steps from PET-MAD (96 atoms): 340 s on 8 vCPUs (AMD EPYC 9755).", "PBEsol single points in our DFT code, with a search for lower electronic states (96 atoms): 57 s on 8 vCPUs (AMD EPYC 9755).", "the phases, bands and saddle relaxed again in LDA, in our DFT code, with steps from PET-MAD (96 atoms): 269 s on 8 vCPUs (AMD EPYC 9755).", "LDA single points in our DFT code, with a search for lower electronic states (96 atoms): 49 s on 8 vCPUs (AMD EPYC 9755).", "HSE06 single points in our DFT code, with a search for lower electronic states (96 atoms): 40 s on one H100."]}